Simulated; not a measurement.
{"formula": "VCr2B6", "space_group": "P6/mmm", "property": "relaxed structure and formation energy", "method": {"name": "r²SCAN", "program": "dft", "known_error": "On magnetic metals in our tests, it missed measured formation enthalpies by 0.08 eV per atom and volumes by 2% on average. Its competing phases and elements may have used any of our builds. Put on one zero, their energies agreed within 0.13 meV per atom in nine of ten, but about one magnetic run in fifty ended in another state."}, "notes": ["A learned potential took the relaxation's first steps, and DFT finished it. No distortion of lower symmetry was looked for, except any that an order of spins or orbitals brings, so the crystal may be unstable against one.", "The hull is built from a list of measured and predicted phases of these elements, in the same method. Most of those were relaxed by a learned potential and then loosely by DFT, which in a few left the potential's cell as it was.", "In our tests the cohesive energies of 22 transition metals missed by 0.4 eV per atom on average, and a compound carries its elements' errors in proportion.", "The states at the Fermi level are averaged over about 0.1 eV.", "The formation energy is relative to bcc V, antiferromagnetic bcc Cr and α-rhombohedral B.", "Our list of phases has no other structure of this formula, so none was compared.", "r²SCAN puts the magnetic metals Cr, Fe and Co too low in energy beside many of their compounds, so one that has been made can seem unstable, most of all where that element is among its competing phases. In our tests, the formation energies of CoSb, Co₂P, Zr₂Co, HfCo₂, FeGe, FeSi and Cr₃Si lay about 0.1 to 0.2 eV per atom above measured ones, but those of Pt's alloys with Cr or Fe (CrPt₃, FePt, FePt₃ and Fe₃Pt) lay about as far below.", "r²SCAN can give a metal moments that are too large, or that the real one lacks, and can choose the wrong order."], "structure": {"cell": {"a": 5.143, "c": 3.066}, "sites": [["V", "1a", 0, 0, 0], ["Cr", "2c", "1/3", "2/3", 0], ["B", "6k", 0.3339, 0, 0.5]], "relaxed_in": "r²SCAN", "before_relaxation": {"source": "a calculated one from the Alexandria database", "space_group": "P6/mmm", "cell": {"a": 5.15, "c": 2.993}, "sites": [["V", "1a", 0, 0, 0], ["Cr", "2c", "1/3", "2/3", 0], ["B", "6k", 0.3341, 0, 0.5]]}}, "values": {"formation_energy_eV_per_atom": -0.492, "energy_above_hull_meV_per_atom": 0, "cohesive_energy_eV_per_atom": 5.91, "band_gap_eV": 0.0, "states_at_fermi_level_per_eV_per_atom": 0.27, "unenhanced_sommerfeld_coefficient_mJ_per_K2_per_mol_of_atoms": 0.64, "density_g_per_cm3": 5.2, "volume_Å3_per_atom": 7.8, "magnetic_order": "antiferromagnetic", "kind_of_order_is_decided_in_this_method": true, "net_moment_μB_per_formula_unit": 0.0, "dimensions_of_bonding": 3, "is_polar": false, "nearest_neighbours_Å": {"B–B": 1.71, "Cr–B": 2.3, "V–B": 2.3}, "neighbours": {"V": "12 B at 2.30 Å, 6 Cr at 2.97 Å and 2 V at 3.07 Å", "Cr": "12 B at 2.30 Å, 3 V at 2.97 Å and 5 Cr (3 at 2.97 and 2 at 3.07 Å)", "B": "3 B (1 at 1.71 and 2 at 1.72 Å), 4 Cr at 2.30 Å and 2 V at 2.30 Å"}, "lowest_mixture_of_other_formulas": [{"formula": "VCrB4", "space_group": "P6/mmm", "share_of_atoms": 0.667, "formation_energy_eV_per_atom": -0.562, "structure_is_from": "the Materials Project"}, {"formula": "CrB2", "space_group": "P6/mmm", "share_of_atoms": 0.333, "formation_energy_eV_per_atom": -0.351, "structure_is_from": "the Materials Project"}], "energy_above_that_mixture_meV_per_atom": 0}, "notes_on_the_results": {"notes": ["Its electrons could fill whole bands, but these overlap the next by at least 1.95 eV."]}, "run_times": {"relaxation_and_ground_state": ["The learned potential PET-OMat, first guess at the structure, which DFT may not use (9 atoms): 9 s on 4 vCPUs (AMD EPYC).", "r²SCAN single point, 10 runs (9 atoms): from 5 s (832 k-points, light settings) to 23 s (1,600 k-points, spin-polarised) on 4 vCPUs, summing to 1.7 min.", "r²SCAN single point, 9 runs (18 atoms, spin-polarised, light settings): from 4 s (384 k-points) to 11 s (512 k-points) on 16 vCPUs (AMD EPYC), summing to 75 s.", "r²SCAN relaxation, 4 runs (spin-polarised): from 10 s (9 atoms, 832 k-points, 7 steps) to 21 s (18 atoms, 288 k-points, 8 steps) on 16 vCPUs (AMD EPYC), summing to 53 s.", "r²SCAN single point with band energies (9 atoms, 1,600 k-points, bands at 255 k-points, spin-polarised): 11 s on 16 vCPUs (AMD EPYC).", "Together these used 45 vCPU-minutes."]}}